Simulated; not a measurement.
{"formula": "V4OF11", "space_group": "P1", "property": "magnetocrystalline anisotropy and orbital moments", "method": {"name": "r²SCAN with spin–orbit coupling, in the projected form, by second variation, without the spins' canting", "program": "dft", "known_error": "Our tests hardly cover such a crystal, and so don't give its error. r²SCAN has no unique form for spins that can tilt. On 60 random magnets with small cells, in the DFT code but with older PAW data and coarser k-meshes, the spin–orbit part in its multicollinear form, which we trust less, differed from the projected form's by a median of 21%, and had the other sign for 6."}, "notes": ["The anisotropy is for 0 K, and includes the dipolar energy. We haven't tested the orbital moments against measurements.", "An element's sites are numbered as they come in the structure.", "The remaining notes are on the crystal's structure and ground state.", "In our tests on five chlorides and bromides, the gap in r²SCAN with a U was up to 1.5 eV too narrow. We have tested no fluoride, whose gap may be several eV too narrow.", "r²SCAN+U can choose the wrong magnetic order, or give one to a crystal that really has none."], "caution": "Some of these results are doubtful; see the notes after them.", "values": {"anisotropy_constant_MJ_per_m3": 0.024, "anisotropy_energy_meV_per_magnetic_atom": 0.0075, "easy_axis": "[0.54 −0.05 1]", "hard_axis": "[0.27 1 0]", "direction_is_clear_of_the_known_error": false, "spin_magnetisation_T": 0.41, "orbital_moments_μB": {"spins along [0.54 −0.05 1]": {"V1": -0.037, "V2": -0.039, "V3": -0.015, "V4": -0.039}, "spins along [1 −0.25 −0.27]": {"V1": -0.027, "V2": -0.038, "V3": -0.017, "V4": -0.04}}}, "structure": {"cell": {"a": 5.057, "b": 5.359, "c": 7.389, "alpha": 93.28, "beta": 90.02, "gamma": 90.48}, "sites": [["V", "1a", 0, 0, 0], ["V", "1a", -0.0017, 0.0002, 0.5007], ["V", "1a", 0.4717, 0.4816, 0.506], ["V", "1a", 0.5008, 0.5011, 0.0008], ["O", "1a", 0.222, 0.2933, 0.545], ["F", "1a", 0.108, 0.9891, 0.2499], ["F", "1a", 0.1914, 0.6834, 0.9418], ["F", "1a", 0.296, 0.7971, 0.5584], ["F", "1a", 0.3099, 0.1828, 0.9425], ["F", "1a", 0.389, 0.5013, 0.2496], ["F", "1a", 0.6133, 0.5055, 0.7508], ["F", "1a", 0.689, 0.8199, 0.057], ["F", "1a", 0.7057, 0.2017, 0.4402], ["F", "1a", 0.7839, 0.6939, 0.4513], ["F", "1a", 0.81, 0.3177, 0.0568], ["F", "1a", 0.887, 0.0044, 0.7498]], "relaxed_in": "r²SCAN+U (U = 1 eV on V)", "starting_structure": "a calculated one from the Materials Project"}, "ground_state": {"method": "r²SCAN+U", "program": "dft", "energy_above_hull_meV_per_atom": 1, "magnetic_order": "ferromagnetic"}, "notes_on_the_results": {"notes": ["These values may be far off, even in sign, since it is an insulator whose V has 2 of one spin's d orbitals, and none of the other's, over 80% full.", "Spin–orbit coupling is added to the collinear state by second variation. In r²SCAN the spin moments within atomic spheres are V1 1.52, V2 1.43, V3 0.89, V4 1.53, O −0.17 μB. This calculation leaves out the U, so its moments and gap differ from the ground state's. Without spin–orbit coupling, and on a rough k-mesh, the gap is about 0.5 eV.", "The easiest direction comes out as [0.54 −0.05 1]. Spins along [1 −0.25 −0.27] cost 0.0075 meV per magnetic atom more, and along [0.27 1 0], the hardest, 0.0942. The barrier between the first two is K = 0.0239 MJ/m³. K is less than semilocal functionals usually miss by in an insulator, so which direction is easier isn't settled.", "In meV per magnetic atom, the energy along [1 −0.25 −0.27] less that along [0.54 −0.05 1] is made of +0.0076 from spin–orbit coupling in second variation and −0.0002 from the dipolar fields between the atoms (without a sample's shape). Half the change in each element's spin–orbit energy is V +0.0078, O +0.0001, F −0.0004. That splits what two elements cause together equally between them, and would add up to the first part if second order were exact.", "Orbital moments are means over a site's atoms, projected on orthogonalised (Löwdin) atomic orbitals, in second variation, and positive where parallel to the atom's spin.", "The anisotropy field 2|K|/M would be 0.147 T and the hardness 0.43, but no field, magnetic hardness or energy product is given as a value, since K's sign isn't settled.", "The dipolar part is summed over the spin density of the run without spin–orbit coupling. It leaves out each atom's field on itself, taking an atom to be all the points that lie nearest to it. With touching spheres as the atoms, it would be +0.0002 meV per magnetic atom, in place of −0.0002.", "In its projected form, r²SCAN sees the spin density only along the direction that is being tested, so a tilt of the spins away from that direction has no exchange field. Symmetry lets the spins cant when they lie along some of these directions. The projected form leaves out the energy of that canting, which can exceed the whole anisotropy, and reverse its sign. Second variation in the multicollinear form, which includes canting but can also give an ion a false anisotropy, above all one of spin ½, would make the whole energy along [1 −0.25 −0.27] less that along [0.54 −0.05 1] −0.0068 meV per magnetic atom, in place of +0.0075, and [1 −0.90 −0.31] the easiest direction.", "The finest k-mesh has 640 points, with a smearing of 0.05 eV. The directions are compared by their free energies at that smearing. The PAW data and the cutoff, of 627 eV, are the defaults of the DFT code."]}, "run_times": {"this_property": ["r²SCAN single point, 2 runs (16 atoms, spin-polarised): 65 s (54 k-points) and 83 s (80 k-points) on 4 vCPUs (Intel Xeon).", "NumPy and SciPy, dipolar sum over the spin density: 10 s on 4 vCPUs (Intel Xeon).", "r²SCAN single point with force-theorem magnetic anisotropy, continued from the converged state, 3 runs (16 atoms, 80 k-points, spin-polarised): from 2.6 min to 12 min (640-point k-mesh for the non-self-consistent bands) on 4 vCPUs (Intel Xeon), summing to 22 min.", "Together these used 1.7 vCPU-hours."]}}